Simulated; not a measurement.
{"material": "amorphous Zn₄₃Sn₃₇In₂₀ oxide", "nominal_atomic_percent": {"In": 8.1, "O": 59.51, "Sn": 14.98, "Zn": 17.41}, "how_its_cells_were_made": "The learned potential PET-MAD-S 1.6 cooled 6 melts of about 100 atoms (starting temperature 3100 to 3700 K) at 69 to 81 K/ps, with its pressure corrected to DFT's, to 45% of their starting temperature, and then to 300 K in a few ps. VASP, in r²SCAN+rVV10 without spin, then relaxed each glass's atoms and volume at 0 K. Springs kept the hot anions from pairing. So fast a quench leaves more disorder than a real glass has, and the composition may really crystallise or unmix.", "cell": "Number 1 of 6. One cell's values scatter about the glass's.", "atoms_in_the_cell": {"In": 8, "O": 59, "Sn": 15, "Zn": 17}, "structure": {"method": "A learned potential's quench, last relaxed in r²SCAN+rVV10 by our DFT code.", "cubic_cell_side_angstrom": 10.681, "positions_angstrom": {"In": [[7.73, 1.3, 0.32], [3.47, 10.53, 6.07], [0.49, 1.09, 6.22], [7.51, 6.57, 7.37], [2.09, 9.69, 3.3], [7.08, 1.36, 5.36], [2.83, 7.92, 0.29], [5.28, 0.01, 2.68]], "O": [[6.46, 6.81, 0.23], [1.45, 0.98, 10.53], [9.46, 0.42, 10.21], [2.01, 3.62, 8.5], [3.48, 5.95, 10.36], [9.24, 8.69, 0.96], [10.16, 1.83, 7.88], [2.35, 1.07, 7.51], [4.94, 3.63, 9.04], [9.33, 5.82, 0.95], [5.39, 4.49, 0.93], [2.39, 2.78, 3.35], [4.15, 9.62, 4.2], [8.46, 7.69, 8.94], [9.83, 5.33, 3.89], [7.7, 10.63, 7.02], [7.35, 1.9, 9.01], [10.03, 3.75, 9.74], [9.24, 8.32, 4.01], [1.71, 5.37, 4.95], [2.27, 6.48, 7.64], [6.8, 10.14, 9.85], [0.5, 6.68, 9.55], [3.26, 0.16, 1.91], [1.64, 7.92, 4.2], [5.48, 6.57, 8.15], [5.06, 9.47, 7.13], [6.76, 10.31, 4.22], [1.56, 5.47, 1.95], [7.36, 8.09, 5.93], [5.12, 1.42, 6.67], [4.37, 1.05, 9.25], [3.05, 3.15, 0.71], [10.06, 4.5, 7.02], [4.43, 7.23, 5.62], [7.89, 2.89, 6.49], [1.88, 0.41, 4.86], [3.84, 8.75, 9.44], [0.54, 0.26, 2.35], [3.37, 3.67, 6.26], [0.16, 2.79, 2.03], [7.66, 5.45, 5.67], [1.25, 8.52, 1.47], [5.86, 1.5, 1.3], [2.38, 8.97, 7.07], [10.66, 2.73, 4.82], [7.62, 4.99, 8.91], [6.52, 9.08, 1.72], [10.38, 9.84, 7.23], [9.47, 0.35, 4.97], [7.89, 3.38, 1.09], [8.16, 2.73, 3.89], [5.46, 2.17, 3.94], [3.76, 7.16, 2.2], [10.1, 7.42, 6.5], [8.51, 0.58, 2.15], [6.78, 6.18, 3.0], [4.12, 4.96, 3.5], [1.13, 9.26, 9.55]], "Sn": [[8.72, 3.3, 8.26], [3.91, 3.23, 4.47], [9.06, 4.07, 5.28], [5.63, 5.35, 9.73], [3.93, 7.74, 7.59], [0.1, 10.0, 0.48], [3.7, 2.57, 7.9], [3.47, 4.98, 1.51], [9.79, 1.54, 3.32], [9.02, 9.21, 5.84], [3.14, 6.64, 4.25], [6.04, 0.31, 8.22], [7.54, 8.47, 10.57], [1.99, 1.74, 1.66], [0.74, 8.05, 7.93]], "Zn": [[9.13, 0.21, 8.36], [0.14, 6.86, 1.45], [4.79, 2.47, 0.03], [5.73, 8.85, 5.23], [6.69, 2.9, 2.54], [1.38, 4.68, 6.76], [0.72, 2.35, 9.33], [7.51, 5.31, 1.51], [9.77, 3.92, 0.96], [2.69, 10.49, 9.15], [0.87, 4.25, 3.45], [5.67, 7.38, 2.11], [9.37, 5.97, 9.67], [0.11, 6.82, 4.76], [8.01, 6.75, 4.27], [1.9, 5.36, 9.29], [8.21, 9.44, 2.79]]}}, "density": {"method": "The volume that VASP's r²SCAN+rVV10 gave after the learned potential's quench.", "known_error": "It was 4% from the measured density (root mean square) in 45 oxide glasses and dense films.", "g_per_cm3": 6.48}, "thermal_conductivity": {"method": "Calculated by the harmonic theory of Allen and Feldman, in r²SCAN+rVV10 without spin, by our plane-wave PAW DFT code. That relaxed the cell's atoms again at its volume, to 0.003 eV/Å, and found its force constants by perturbation theory, at 500 eV and Γ. They were interpolated to 4×4×4 wavevectors, with the long-ranged forces of the Born charges. A mode's diffusivity sums its couplings to the others by the heat flux, and we gave that sum's delta function a Gaussian's standard deviation of 1 meV, which is four spacings of the lower half of the modes. The modes have Bose–Einstein statistics, and the structure is frozen at every temperature. Anharmonicity, the long free paths of sound waves, any electrons' heat and a film's interfaces are left out.", "known_error": "It usually reads low, and it failed its check on films. For about 55 bulk oxide glasses at room temperature, it gave a median 0.8 of the measured value, and 0.65 to 1.1 for eight in ten. About a quarter of those were measured as diffusivities, which we multiplied by our own heat capacities. For 19 oxide and nitride films the median was 0.8 too, but that range was 0.5 to 1.6, and it predicted the changes between one laboratory's films no better than assuming none. In–Zn and In–Ga–Zn oxides read 0.45 to 0.75, and no oxide of Hf or Zr could be checked. Other temperatures are nearly unchecked, and the cold values can be much lower still, as Si₃N₄'s was at 100 K.", "at_300_k_w_per_m_k": 0.826, "along_x_y_and_z_at_300_k_w_per_m_k": [0.764, 0.851, 0.862], "by_temperature_w_per_m_k": {"100 K": 0.465, "150 K": 0.611, "200 K": 0.711, "250 K": 0.779, "300 K": 0.826, "400 K": 0.882, "500 K": 0.912, "600 K": 0.93}}, "dielectric_response": {"method": "Perturbation theory in r²SCAN+rVV10 by our DFT code, on a shifted 2×2×2 mesh, with the ions' part from the harmonic modes at Γ. One soft mode can dominate that part in a cell.", "known_error": "These weren't themselves checked against measurements. In 356 oxide cells both constants were a median 2% above those of a method in VASP, whose static constant erred by about 25% against measured oxides. That one was 1.6 to 1.8 times too high for five of nine films with much La or Zr, and only 0.4 to 0.6 of the four highest measured constants, those of Nb₂O₅, SrTa₂O₆, LaLuO₃ and a bismuth borate.", "electronic_dielectric_constant": 4.4, "static_dielectric_constant": 16.0, "mean_born_charges_e": {"In": 3.3, "O": -2.11, "Sn": 4.04, "Zn": 2.19}}, "run_times": ["r²SCAN+rVV10 relaxation, perturbation theory with a field and Allen–Feldman sums in our DFT code (99 atoms): 609 s on 16 vCPUs (AMD EPYC)."]}